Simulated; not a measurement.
{"formula": "Rh3PdB2", "space_group": "Pm", "property": "orbital make-up of the electronic states", "method": {"name": "r²SCAN, with Löwdin's projections of the states", "program": "our DFT code", "known_error": "In our tests on 61 crystals, our DFT code and VASP agreed within 0.05 eV on a centre and 1 point on a share nine times in ten, but another choice of orbitals often changes a share by 10 to 60% of itself, and typically moves a centre by 0.1 eV, or by 0.3 for an early metal's d and 0.7 for a metal's p."}, "notes": ["Our DFT code projects the states on free atoms' orbitals, made orthogonal by Löwdin's method, and our own script averages over energy, so counts and shares are approximate.", "A shell's centre is the mean energy of the middle 80% of its filled states, over all its element's atoms, and its marks are the means around their 10% and 90% points. Its count includes its share of the bonds, so a formally empty shell has one too.", "Energies are from the Fermi level, and states are counted down to −12 eV, or −17 for B 2p. A shell may have gaps between its marks, so its centre is a mean and needn't be a level. Weight in a distant band can pull a mark far out, and the centre too.", "Densities of states are of both spins, and are converged to about 5%, except beside narrow peaks and in dips. Those at the Fermi level are averaged over about 0.1 eV, so beside a steep edge they take in its tail.", "The rest of the states lies in shells that aren't named, such as most elements' outer s, or in no orbital, as between the atoms. Most metals' empty p shells aren't projected on, so their neighbours' counts and shares take in part of that weight."], "values": {"filled_shells": {"Rh 4d": {"electrons_per_atom": 8.2, "centre_eV": -2.69, "lower_mark_eV": -5.7, "upper_mark_eV": -0.6}, "Pd 4d": {"electrons_per_atom": 9.1, "centre_eV": -3.29, "lower_mark_eV": -5.7, "upper_mark_eV": -1.0}, "B 2p": {"electrons_per_atom": 2.3, "centre_eV": -4.43, "lower_mark_eV": -6.0, "upper_mark_eV": -1.7}}, "states_at_the_fermi_level_per_eV_per_atom": 0.71, "mean_states_per_eV_per_atom_in_ranges_from_the_fermi_level": {"−1.5 to 0 eV": 1.1, "−0.3 to 0 eV": 0.75, "0 to 0.3 eV": 0.49, "0 to 1.5 eV": 0.31}, "shares_at_the_fermi_level_percent": {"Rh 4d": 78, "Pd 4d": 11, "B 2p": 6, "the rest": 5}, "states_at_the_fermi_level_per_eV_per_atom_of_its_element": {"Rh 4d": 1.11, "Pd 4d": 0.46, "B 2p": 0.12}}, "structure": {"cell": {"a": 4.637, "b": 3.159, "c": 4.959, "beta": 91.78}, "sites": [["Rh", "1a", 0, 0, 0], ["Rh", "1a", 0.2466, 0, 0.5135], ["Rh", "1b", 0.498, 0.5, 0.0234], ["Pd", "1b", 0.7519, 0.5, 0.5207], ["B", "1a", 0.6001, 0, 0.7832], ["B", "1b", 0.1205, 0.5, 0.2567]], "relaxed_in": "r²SCAN", "starting_structure": "a calculated one from the Open Quantum Materials Database"}, "ground_state": {"method": "r²SCAN", "program": "our DFT code", "energy_above_hull_meV_per_atom": 32, "magnetic_order": "none"}, "notes_on_the_results": {"notes": ["Within 1.5 eV of the Fermi level the density of states, per eV and atom and averaged over about 0.1 eV, is highest (1.40) at −1.05 eV. Within 1.5 eV of the Fermi level it is lowest (0.24) at +1.00 eV."]}, "run_times": {"this_property": ["Our DFT code, r²SCAN single point with density of states (6 atoms, 616 k-points, 3,822-point k-mesh for the density of states): 26 s on 16 vCPUs (AMD EPYC)."]}}